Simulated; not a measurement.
{"formula": "YOS", "space_group": "Cmce", "property": "phonon spectrum", "method": {"name": "harmonic phonons by finite displacements in r²SCAN", "program": "The DFT code for the forces and phonopy 4.13 for the interpolation, with our own scripts for the force constants and sums", "known_error": "In our tests of r²SCAN on insulators without moments, the highest optical frequency at Γ, without any longitudinal shift, was typically 1.3% from the measured one (91 crystals) and the entropy at 298 K 1.2% (62), with nine in ten within about 6 and 4%, but one soft polar mode was 30% too low."}, "notes": ["The force constants are from frozen waves at 6 distinct wavevectors, on a superlattice that is at least 11 Å across.", "The LO–TO splitting is from Born charges and ε∞ found by perturbation theory with r²SCAN.", "The sums over the modes are given whether or not the crystal survives to each temperature, and leave out anharmonicity and thermal expansion.", "An instability between the calculated wavevectors could be missed, as could a weak one to a uniform strain.", "The Debye temperature is that of a Debye spectrum with the same mean frequency, and can lie far from the usual one, which rests on the sound waves.", "The dispersion's lines are in the reciprocal axes of the conventional cell, and run from Γ up to the wave that doubles the primitive cell. A point with * is interpolated, which is least sure for the lowest branches, and can make a real mode imaginary. At ζ = 0 the longitudinal modes have their shift for that direction.", "Wavevectors q are in the reciprocal axes of the conventional cell.", "The remaining notes are on the crystal's structure and ground state.", "The gap in r²SCAN is typically 20 to 30% too narrow, by our tests."], "values": {"has_imaginary_modes": false, "highest_frequency_cm-1": 572, "optical_frequencies_at_gamma_cm-1": [122, 124, 125, 145, 154, 165, 166, 167, 176, 181, 190, 214, 224, 226, 227, 251, 261, 264, 265, 305, 306, 319, 335, 342, 353, 378, 460, 489, 490, 494, 518, 568, 572], "frequencies_at_zone_boundary_cm-1": {"q = (1/2, 1/2, 1/2)": [51, 51, 120, 120, 122, 122, 136, 136, 143, 143, 177, 177, 213, 213, 218, 218, 226, 226, 244, 244, 248, 248, 366, 366, 368, 368, 430, 430, 430, 430, 500, 500, 509, 509, 511, 511], "q = (1, 0, 0)": [55, 57, 97, 98, 124, 137, 147, 151, 155, 174, 176, 176, 176, 180, 212, 221, 226, 228, 261, 264, 266, 273, 306, 310, 321, 332, 344, 351, 379, 490, 490, 494, 518, 554, 568, 572], "q = (0, 0, 1/2)": [84, 84, 105, 105, 155, 155, 161, 161, 164, 164, 185, 185, 195, 195, 210, 210, 217, 217, 225, 225, 246, 246, 321, 321, 352, 352, 379, 379, 437, 437, 504, 504, 536, 536, 545, 545], "q = (1/2, 1/2, 0)": [98, 98, 104, 104, 145, 145, 159, 159, 173, 173, 182, 182, 195, 195, 210, 210, 220, 220, 226, 226, 243, 243, 314, 314, 345, 345, 416, 416, 421, 421, 504, 504, 528, 528, 543, 543], "q = (1, 0, 1/2)": [102, 102, 112, 112, 134, 134, 159, 159, 181, 181, 184, 184, 192, 192, 209, 209, 216, 216, 233, 233, 235, 235, 322, 322, 352, 352, 389, 389, 442, 442, 505, 505, 521, 521, 541, 541]}, "dispersion_cm-1": {"(ζ, 0, 0)": {"ζ = 0": [0, 0, 0, 122, 124, 125, 145, 154, 165, 166, 167, 176, 181, 214, 224, 226, 227, 249, 251, 261, 264, 265, 305, 311, 319, 335, 342, 353, 378, 489, 490, 494, 518, 554, 568, 572], "ζ = 1/2*": [35, 35, 81, 111, 113, 124, 148, 150, 165, 169, 173, 173, 180, 215, 217, 218, 227, 228, 261, 264, 265, 268, 305, 311, 320, 333, 343, 352, 379, 490, 490, 494, 518, 554, 568, 572], "ζ = 1": [55, 57, 97, 98, 124, 137, 147, 151, 155, 174, 176, 176, 176, 180, 212, 221, 226, 228, 261, 264, 266, 273, 306, 310, 321, 332, 344, 351, 379, 490, 490, 494, 518, 554, 568, 572]}, "(0, ζ, 0)": {"ζ = 0": [0, 0, 0, 122, 124, 141, 145, 154, 165, 166, 167, 176, 181, 190, 214, 224, 226, 232, 251, 264, 265, 265, 305, 306, 319, 335, 342, 378, 460, 485, 489, 490, 494, 518, 568, 572], "ζ = 1/2*": [80, 102, 105, 115, 136, 155, 159, 161, 163, 177, 182, 184, 193, 197, 205, 217, 219, 222, 223, 225, 238, 247, 313, 316, 344, 346, 411, 421, 421, 422, 504, 505, 520, 536, 542, 542], "ζ = 1": [55, 57, 97, 98, 124, 137, 147, 151, 155, 174, 176, 176, 176, 180, 212, 221, 226, 228, 261, 264, 266, 273, 306, 310, 321, 332, 344, 351, 379, 490, 490, 494, 518, 554, 568, 572]}, "(0, 0, ζ)": {"ζ = 0": [0, 0, 0, 124, 125, 137, 145, 155, 165, 166, 167, 176, 181, 190, 214, 224, 227, 234, 251, 261, 264, 265, 306, 319, 327, 335, 342, 353, 460, 489, 490, 490, 494, 518, 568, 572], "ζ = 1/4*": [38, 59, 97, 128, 131, 140, 152, 153, 160, 166, 177, 178, 185, 189, 217, 221, 221, 224, 238, 251, 255, 255, 315, 333, 340, 341, 353, 355, 442, 477, 493, 508, 510, 514, 559, 566], "ζ = 1/2": [84, 84, 105, 105, 155, 155, 161, 161, 164, 164, 185, 185, 195, 195, 210, 210, 217, 217, 225, 225, 246, 246, 321, 321, 352, 352, 379, 379, 437, 437, 504, 504, 536, 536, 545, 545]}}, "density_of_states": {"bin_width_cm-1": 40, "percent_of_modes": [0, 3, 8, 13, 13, 17, 7, 2, 9, 5, 4, 3, 10, 6, 1]}, "mean_frequency_cm-1": 278, "mean_frequency_by_element_cm-1": {"Y": 180, "O": 412, "S": 242}, "debye_temperature_of_the_mean_frequency_K": 533, "widest_gap_cm-1": 32, "branch_groups": [{"branches": 22, "range_cm-1": [0, 273], "kinetic_energy_percent": {"Y": 52, "S": 45}}, {"branches": 14, "range_cm-1": [305, 572], "kinetic_energy_percent": {"O": 80, "S": 16}}], "zero_point_energy_meV_per_atom": 51.7, "vibrational_free_energy_meV_per_atom": {"50 K": 52, "100 K": 50, "200 K": 38, "298 K": 18, "600 K": -82, "1000 K": -273}, "vibrational_entropy_J_per_K_mol_atoms": {"50 K": 1.4, "100 K": 5.9, "200 K": 15.6, "298 K": 23.4, "600 K": 39.3, "1000 K": 51.7}, "isochoric_heat_capacity_J_per_K_mol_atoms": {"50 K": 3.4, "100 K": 10.1, "200 K": 17.8, "298 K": 21.0, "600 K": 23.8, "1000 K": 24.5}, "isochoric_specific_heat_at_298_K_J_per_g_K": 0.461, "mean_on_site_force_constant_N_per_m": {"Y": 202, "O": 170, "S": 141}, "rms_displacement_along_one_axis_at_298_K_Å": {"Y": 0.07, "O": 0.078, "S": 0.094}, "rms_displacement_along_one_axis_at_0_K_Å": {"Y": 0.036, "O": 0.054, "S": 0.053}, "rms_displacement_by_axis_at_298_K_Å": {"Y": {"a": 0.073, "b": 0.068, "c": 0.068}, "O": {"a": 0.087, "b": 0.072, "c": 0.073}, "S": {"a": 0.09, "b": 0.095, "c": 0.095}}}, "structure": {"cell": {"a": 12.416, "b": 5.668, "c": 5.659}, "sites": [["Y", "8d", 0.1644, 0, 0], ["O", "8e", 0.25, 0.2421, 0.25], ["S", "8f", 0, 0.1301, 0.6307]], "relaxed_in": "r²SCAN", "starting_structure": "a calculated one from the Alexandria database"}, "ground_state": {"method": "r²SCAN", "program": "dft", "energy_above_hull_meV_per_atom": 38, "magnetic_order": "none"}, "notes_on_the_results": {"notes": ["The optical frequencies at Γ are without the shift of the longitudinal modes, which takes none above the highest.", "The zone's boundary is listed only where a wave doubles the cell. The softest mode there has 100% of its kinetic energy on S. S moves furthest."]}, "run_times": {"this_property": ["r²SCAN single point, 15 runs (12 atoms, 128 k-points): 12 to 24 s each on 4 vCPUs (AMD EPYC), summing to 4.5 min.", "r²SCAN single point, 34 runs (24 atoms, 64 k-points): 11 to 19 s each on 16 vCPUs (AMD EPYC), summing to 8.3 min.", "r²SCAN DFPT permittivity and Born charges with their ground state (12 atoms, 96 k-points, further k-points of its own for the field's response): 22 s on 16 vCPUs (AMD EPYC).", "phonopy, phonon spectrum and thermal properties from given force constants (12 atoms): 3 s on 4 vCPUs (AMD EPYC).", "phonopy, phonon density of states from given force constants (12 atoms): 2 s on 4 vCPUs (AMD EPYC).", "phonopy, phonon dispersion from given force constants (12 atoms): 2 s on 4 vCPUs (AMD EPYC).", "Together these used 2.6 vCPU-hours."]}}